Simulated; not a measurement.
{"material": "amorphous Si₆₇B₂₈P₅ oxide", "nominal_atomic_percent": {"B": 9.71, "O": 65.34, "P": 1.73, "Si": 23.22}, "how_its_cells_were_made": "The learned potential PET-MAD-S 1.6 cooled 6 melts of about 102 atoms (starting temperature 4300 to 4500 K) at 120 K/ps, with its pressure corrected to DFT's, to 45% of their starting temperature, and then to 300 K in a few ps. VASP, in r²SCAN+rVV10 without spin, then relaxed each glass's atoms and volume at 0 K. Springs kept the hot anions from pairing. So fast a quench leaves more disorder than a real glass has, and the composition may really crystallise or unmix.", "cell": "Number 3 of 6. One cell's values scatter about the glass's.", "atoms_in_the_cell": {"B": 10, "O": 68, "P": 2, "Si": 24}, "structure": {"method": "A learned potential's quench, last relaxed in r²SCAN+rVV10 by our DFT code.", "cubic_cell_side_angstrom": 11.37, "positions_angstrom": {"B": [[1.75, 5.1, 1.72], [6.25, 9.89, 10.54], [10.15, 9.68, 8.02], [10.36, 5.45, 10.07], [8.14, 10.16, 1.93], [2.2, 2.94, 2.11], [8.23, 8.78, 11.32], [8.57, 2.22, 7.03], [2.06, 1.32, 5.26], [5.39, 6.04, 0.36]], "O": [[1.0, 2.09, 5.66], [0.57, 7.49, 3.58], [0.87, 7.92, 0.98], [5.73, 0.98, 5.49], [0.4, 0.24, 2.09], [4.26, 10.97, 7.37], [5.5, 6.86, 6.55], [7.93, 5.57, 5.1], [4.96, 1.98, 3.16], [8.01, 3.08, 11.28], [11.1, 4.01, 6.96], [9.66, 1.41, 7.16], [4.85, 6.68, 4.16], [4.97, 2.16, 7.68], [7.5, 1.46, 3.62], [4.86, 6.61, 10.6], [4.56, 0.0, 1.5], [3.52, 5.58, 5.95], [1.22, 6.14, 7.21], [4.73, 8.95, 2.71], [7.6, 9.73, 10.52], [11.33, 10.26, 4.38], [2.26, 3.75, 7.43], [9.84, 6.07, 3.68], [8.52, 3.11, 5.99], [2.86, 7.17, 2.5], [6.53, 4.33, 7.14], [10.08, 6.46, 6.3], [7.87, 7.85, 5.93], [0.56, 5.32, 4.82], [9.42, 5.84, 9.15], [1.9, 9.64, 2.76], [9.05, 11.07, 2.32], [6.29, 3.52, 4.7], [0.57, 1.78, 8.26], [5.52, 9.35, 0.21], [4.23, 8.49, 8.74], [0.48, 5.39, 2.31], [5.62, 10.54, 9.53], [6.84, 10.38, 2.26], [7.35, 7.24, 8.43], [10.29, 9.65, 6.67], [2.65, 4.25, 2.27], [6.0, 3.47, 9.62], [3.43, 8.13, 5.71], [9.56, 8.34, 4.44], [2.36, 7.54, 10.24], [10.36, 4.22, 10.64], [5.54, 2.32, 0.59], [10.11, 1.68, 3.51], [3.2, 1.47, 5.95], [3.48, 5.9, 8.55], [10.51, 10.81, 8.73], [6.13, 4.9, 0.36], [9.7, 8.56, 8.67], [10.27, 2.18, 0.92], [2.99, 2.02, 1.51], [8.54, 9.06, 1.23], [5.26, 6.64, 1.58], [8.9, 10.98, 4.89], [9.8, 1.76, 9.79], [6.22, 9.3, 7.27], [0.91, 2.74, 2.46], [2.01, 0.49, 4.18], [8.55, 7.58, 10.79], [1.94, 5.55, 0.47], [11.32, 6.39, 10.36], [7.58, 2.11, 7.97]], "P": [[11.34, 6.06, 3.6], [4.26, 6.93, 5.61]], "Si": [[6.43, 3.43, 11.16], [8.78, 7.34, 9.19], [9.58, 2.82, 10.98], [1.04, 10.86, 3.37], [1.24, 6.87, 11.17], [5.38, 10.01, 1.68], [8.97, 6.9, 5.12], [9.97, 9.76, 5.1], [2.63, 5.33, 7.32], [6.25, 3.04, 8.1], [6.75, 7.81, 7.04], [8.87, 0.64, 3.65], [1.56, 8.13, 2.43], [3.77, 7.16, 9.54], [4.45, 7.37, 2.73], [11.07, 1.7, 2.21], [4.57, 1.01, 6.63], [10.48, 1.05, 8.51], [5.02, 9.82, 8.21], [0.91, 2.87, 7.09], [11.34, 5.5, 6.39], [7.34, 4.22, 5.72], [6.12, 1.98, 4.26], [4.55, 1.61, 1.66]]}}, "density": {"method": "The volume that VASP's r²SCAN+rVV10 gave after the learned potential's quench.", "known_error": "It was 4% from the measured density (root mean square) in 45 oxide glasses and dense films.", "g_per_cm3": 2.18}, "thermal_conductivity": {"method": "Calculated by the harmonic theory of Allen and Feldman, in r²SCAN+rVV10 without spin, by our plane-wave PAW DFT code. That relaxed the cell's atoms again at its volume, to 0.003 eV/Å, and found its force constants by perturbation theory, at 500 eV and Γ. They were interpolated to 4×4×4 wavevectors, with the long-ranged forces of the Born charges. A mode's diffusivity sums its couplings to the others by the heat flux, and we gave that sum's delta function a Gaussian's standard deviation of 1.6 meV, which is four spacings of the lower half of the modes. The modes have Bose–Einstein statistics, and the structure is frozen at every temperature. Anharmonicity, the long free paths of sound waves, any electrons' heat and a film's interfaces are left out.", "known_error": "It usually reads low, and it failed its check on films. For about 55 bulk oxide glasses at room temperature, it gave a median 0.8 of the measured value, and 0.65 to 1.1 for eight in ten. About a quarter of those were measured as diffusivities, which we multiplied by our own heat capacities. For 19 oxide and nitride films the median was 0.8 too, but that range was 0.5 to 1.6, and it predicted the changes between one laboratory's films no better than assuming none. In–Zn and In–Ga–Zn oxides read 0.45 to 0.75, and no oxide of Hf or Zr could be checked. Other temperatures are nearly unchecked, and the cold values can be much lower still, as Si₃N₄'s was at 100 K.", "at_300_k_w_per_m_k": 0.84, "along_x_y_and_z_at_300_k_w_per_m_k": [0.77, 0.834, 0.917], "by_temperature_w_per_m_k": {"100 K": 0.429, "150 K": 0.584, "200 K": 0.695, "250 K": 0.778, "300 K": 0.84, "400 K": 0.929, "500 K": 0.987, "600 K": 1.03}}, "dielectric_response": {"method": "Perturbation theory in r²SCAN+rVV10 by our DFT code, on a shifted 2×2×2 mesh, with the ions' part from the harmonic modes at Γ. One soft mode can dominate that part in a cell.", "known_error": "These weren't themselves checked against measurements. In 356 oxide cells both constants were a median 2% above those of a method in VASP, whose static constant erred by about 25% against measured oxides. That one was 1.6 to 1.8 times too high for five of nine films with much La or Zr, and only 0.4 to 0.6 of the four highest measured constants, those of Nb₂O₅, SrTa₂O₆, LaLuO₃ and a bismuth borate.", "electronic_dielectric_constant": 2.17, "static_dielectric_constant": 3.83, "mean_born_charges_e": {"B": 2.22, "O": -1.59, "P": 3.34, "Si": 3.29}}, "run_times": ["r²SCAN+rVV10 relaxation, perturbation theory with a field and Allen–Feldman sums in our DFT code (104 atoms): 423 s on 16 vCPUs (AMD EPYC)."]}